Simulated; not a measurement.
{"formula": "Na2Cu(SO4)2·2H2O", "space_group": "P2_1/c", "property": "magnetic ground state among collinear orders", "method": {"name": "r²SCAN+U (U = 3 eV on Cu)", "program": "dft", "known_error": "It can choose the wrong order, or give one to a crystal that really has none, and on three antiferromagnets of divalent Cu in our tests, r²SCAN with a U made the strongest coupling 1.3 to 1.9 times the measured one. Its competing phases and elements may have used one too. Put on one zero, their energies agreed within 0.13 meV per atom in nine of ten, but about one magnetic run in fifty ended in another state."}, "notes": ["The moments are spins alone, and a site's is that within a sphere whose radius is about 0.4 of its atom's shortest bond.", "A label such as O3 counts that element's sites, in the structure's order.", "In our tests on ten oxides and oxychlorides of divalent Cu, the gap in r²SCAN with a U missed measured ones by 0.4 eV on average, and was from 1.0 too narrow to 0.4 too wide."], "caution": "Some of these results are doubtful; see the notes after them.", "structure": {"cell": {"a": 5.76, "b": 12.604, "c": 5.529, "beta": 108.72}, "sites": [["Na", "4e", 0.4286, 0.1238, 0.7886], ["Cu", "2a", 0, 0, 0], ["H", "4e", 0.0697, 0.2006, 0.0165], ["H", "4e", 0.2942, 0.1453, 0.2162], ["S", "4e", 0.2394, 0.6182, 0.0452], ["O", "4e", 0.0023, 0.6724, 0.9861], ["O", "4e", 0.17, 0.1352, 0.0473], ["O", "4e", 0.2352, 0.5419, 0.8337], ["O", "4e", 0.295, 0.5579, 0.2863], ["O", "4e", 0.4409, 0.6939, 0.0605]], "relaxed_in": "r²SCAN+U (U = 3 eV on Cu)", "starting_structure": "a measured one from the Crystallography Open Database"}, "values": {"magnetic_order": "ferromagnetic", "kind_of_order_is_decided_in_this_method": false, "net_moment_μB_per_formula_unit": 1.0, "magnetisation_T": 0.061, "site_moments_μB": {"Cu": 0.76, "O3": 0.04}, "list_of_orders": [{"order": "spins opposed in none of the Cu–Cu pairs at 5.53 Å, none at 5.76 Å and all at 6.88 Å", "energy_meV_per_magnetic_atom": 0.0}, {"order": "spins opposed in none of the Cu–Cu pairs at 5.53 Å, none at 5.76 Å and half at 6.88 Å", "energy_meV_per_magnetic_atom": 0.0}, {"order": "parallel spins", "energy_meV_per_magnetic_atom": 0}, {"order": "spins opposed in none of the Cu–Cu pairs at 5.53 Å, all at 5.76 Å and half at 6.88 Å", "energy_meV_per_magnetic_atom": 0.1}, {"order": "spins opposed in all of the Cu–Cu pairs at 5.53 Å, all at 5.76 Å and half at 6.88 Å", "energy_meV_per_magnetic_atom": 0.3}]}, "ground_state": {"method": "r²SCAN+U", "program": "dft", "energy_above_hull_meV_per_atom": 0}, "notes_on_the_results": {"notes": ["By their coarse meshes of k-points, the list's energies can be several meV off.", "The lowest orders that were compared lie within 1 meV per magnetic atom of each other, so in this method the crystal would order only below about 10 K, if at all, unless other pairs of spins couple more strongly.", "The magnetic order is undecided, since the lowest states are too close to rank with confidence. One of them has opposed spins and no net moment, and the values are for another.", "This is the lowest state found from nine collinear starts. The list's distances and energies, per Cu, are from rougher runs with fewer k-points, on the structure relaxed from parallel spins. With the full k-points, and relaxed only where that promised a gain, the best other state lies within 0.1 meV per Cu of it. The list leaves out further states, from +0.1 up.", "The electrons with a U may settle in several states, and this is the lowest that a search found in this cell."]}}